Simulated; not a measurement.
{"formula": "Ag2Au2Ga", "space_group": "Cmcm", "property": "optical response and colour of a metal", "method": {"name": "r²SCAN", "program": "dft", "known_error": "In our tests on 21 metals, its reflectance near 633 nm missed the measured one by 4 percentage points in the median, but by 19 to 28 in copper, TiN and AuAl₂, and in an earlier test by 38 in VN."}, "notes": ["The spectrum is that of independent particles, without local fields or spin–orbit coupling. The free electrons' damping isn't calculated, but taken as 0.1 eV. The transitions between bands are smeared by 0.1 eV, and their lifetimes, which would smooth peaks and dips, are left out.", "A reflectance is a flat surface's at normal incidence, and the colour is that of its mirror reflection in daylight. They and ε are means over polarisations. The film is free-standing and has that mean ε, and the sunlight is AM1.5G. The sphere is far smaller than the wavelength, and a value for a range is a mean over photon energy.", "r²SCAN puts the filled d bands of Ag and Au too high, so any transitions from them begin too low, in a true metal by some tenths of an eV.", "The lowest plasmon is taken as the first energy at which ε₁ rises through zero with an ε₂ under 2, or under 5 if that zero is sharp."], "values": {"unscreened_plasma_energy_of_free_electrons_eV": 6.96, "least_unscreened_plasma_energy_over_polarisations_eV": 6.49, "polarisation_of_plasmon_and_onset": "along a", "lowest_plasmon_eV": null, "interband_onset_eV": null, "reflectance_percent": {"450 nm": 65, "550 nm": 75, "633 nm": 79, "650 nm": 80}, "permittivity_at_633_nm": {"ε1": -18, "ε2": 11}, "interband_ε2": {"0.5 eV": 92, "0.75 eV": 56, "1 eV": 40, "1.25 eV": 24, "1.5 eV": 18, "2 eV": 10, "3 eV": 6.8, "5 eV": 4.3}, "plasmonic_quality_−ε1/ε2_at_633_nm": 1.6, "colour_CIELAB": {"L*": 89, "a*": 1, "b*": 8, "C*": 8}, "sunlight_absorbed_by_an_opaque_piece_percent": 21, "daylight_through_a_10_nm_film_percent": 33, "width_of_hyperbolic_range_eV": 0.0, "absorption_of_a_small_sphere_in_water_um2_per_um3": {"400 to 700 nm": 21, "700 to 1350 nm": 2.2}, "mean_interband_ε2_from_800_to_2500_nm": 41}, "structure": {"cell": {"a": 4.71, "b": 13.394, "c": 5.65}, "sites": [["Ag", "4a", 0, 0, 0], ["Ag", "4c", 0, 0.197, 0.25], ["Au", "4c", 0, 0.5877, 0.25], ["Au", "4c", 0, 0.8106, 0.25], ["Ga", "4c", 0, 0.3967, 0.25]], "relaxed_in": "r²SCAN", "starting_structure": "a calculated one from the Alexandria database"}, "ground_state": {"method": "r²SCAN", "program": "dft", "energy_above_hull_meV_per_atom": 65, "magnetic_order": "none"}, "notes_on_the_results": {"notes": ["The free electrons' plasma energy is 6.96 eV (7.5 along a, 6.9 along b and 6.5 along c). The plasmon is given for light polarised along a, where the crystal conducts best. That polarisation's ε₁ first rises through zero at 9.17 eV, but with an ε₂ of 2.2 that is too damped to count as a plasmon. With such a loss a zero counts only if its width is under a fifth of its energy, and this one's width is 9.12 eV. That polarisation has no plasmon up to 23 eV.", "For light polarised along a, the ε₂ of the transitions between bands is already over 1 at 0.3 eV, the lowest energy that is looked at, so no onset is given.", "At 633 nm, depending on the polarisation, it reflects 76% along a, 81% along b and 80% along c, a contrast of 5 points.", "The absorption of a small sphere of it in water has no strong, clear peak between 0.5 and 5 eV, but rises to 103 μm² per μm³ by 5 eV. The sphere's plasmon needs ε₁ near −3.5 and a small ε₂.", "From 6.89 eV to 7.55 eV, ε₁ is negative for one polarisation and positive for another. But to count as hyperbolic it has to be larger in size than ε₂ in both, and no such range is 0.05 eV wide. Within that stretch it comes nearest at 7.48 eV, where ε is −0.43 + 3.0i along a, −0.47 + 2.9i along b and 0.05 + 3.2i along c."]}, "run_times": {"this_property": ["r²SCAN single point with independent-particle optics (10 atoms, 320 k-points, 80-point k-mesh for the optics, 145 bands, k·p interpolation between the k-points): 2.1 min on 4 vCPUs (Intel Xeon)."]}}